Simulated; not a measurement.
{"formula": "Ba2Pd4Ga3Si", "space_group": "P-4m2", "property": "plasma frequency and Fermi velocity", "method": {"name": "r²SCAN", "program": "The DFT code and BoltzTraP2 26.3.1", "known_error": "In our tests on 28 metals, its plasma frequencies missed the measured ones by 13% in the median and were mostly too high, most of all in the magnets Fe and FeSn, at 1.7 and 2.6 times the measured."}, "notes": ["BoltzTraP2 interpolated the bands from 252 irreducible k-points. The sums over the Fermi surface are at 300 K, without spin–orbit coupling. The plasma frequency is Drude's, unscreened. All electrons are taken to have one mean free path λ, which isn't calculated. Correlations that make electrons heavier are left out."], "values": {"plasma_frequency_eV": 4.13, "rms_fermi_velocity_1e5_m_per_s": 5.0, "resistivity_times_mean_free_path_1e-16_ohm_m2": 15.7, "lowest_plasma_frequency_eV": 2.35, "highest_plasma_frequency_eV": 4.78, "resistivity_times_mean_free_path_along_best_axis_1e-16_ohm_m2": 11.9, "resistivity_times_mean_free_path_along_worst_axis_1e-16_ohm_m2": 44.2}, "structure": {"cell": {"a": 4.488, "c": 10.42}, "sites": [["Ba", "2g", 0, 0.5, 0.2506], ["Pd", "1a", 0, 0, 0], ["Pd", "1b", 0.5, 0.5, 0], ["Pd", "2g", 0, 0.5, 0.6148], ["Ga", "1c", 0.5, 0.5, 0.5], ["Ga", "2g", 0, 0.5, 0.8822], ["Si", "1d", 0, 0, 0.5]], "relaxed_in": "r²SCAN", "starting_structure": "a calculated one from the Alexandria database"}, "ground_state": {"method": "r²SCAN", "program": "dft", "energy_above_hull_meV_per_atom": 69, "magnetic_order": "none"}, "notes_on_the_results": {"notes": ["The plasma frequency is 4.78 eV in the ab plane and 2.35 along c, with a root mean square of 4.13. On their own k-mesh, these sums have 0.55 states per eV and atom at the Fermi level.", "The resistivity times λ is 11.9 × 10⁻¹⁶ Ω m² in the ab plane and 44.2 along c, with a harmonic mean of 15.7."]}, "run_times": {"this_property": ["r²SCAN single point with band energies (10 atoms, 216 k-points, bands at 50 k-points): 42 s on 4 vCPUs (AMD EPYC).", "r²SCAN single point with band energies, 4 runs (10 atoms, 216 k-points): from 14 s (bands at 105 k-points) to 35 s (bands at 320 k-points) on 16 vCPUs (AMD EPYC), summing to 1.8 min.", "BoltzTraP2, band interpolation and Boltzmann transport, 3 runs (10 atoms, 10 bands): from 4 s (50 irreducible k-points) to 6 s (252 irreducible k-points) on 4 vCPUs (AMD EPYC), summing to 16 s.", "Together these used 33 vCPU-minutes."]}}